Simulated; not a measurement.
{"material": "amorphous Si₅₂C₄₀N₈ at 2.439 g/cm³", "family": "covalent amorphous films", "design": {"base": "Si", "second": "N", "second_percent": 8, "third": "C", "third_percent": 40, "fourth": null, "fourth_percent": 0, "packing": 93}, "nominal_atomic_percent": {"C": 40.0, "N": 8.0, "Si": 52.0}, "method": "One cell of this glass, which learned potentials quenched from the melt and DFT then relaxed. One cell's values scatter about the glass's. Springs hindered gas molecules from forming while it was hot, and where there is Si they also hinder any O from bonding to C or H. The density is an input. So fast a quench leaves far more dangling bonds than a real film has, and the composition may really crystallise or unmix. VASP then calculated the cells in r²SCAN+rVV10 at one k-point, without spin. A cell counts as relaxed if no force is over 0.15 eV/Å. A learned potential proposes how the ions follow a strain or a field, and directions in which it slides are pinned. That can leave one cell's modulus a fifth too high. The moduli are Voigt's averages, an upper bound. Neighbours are counted within 0.4 Å of the sum of their covalent radii but not across four-membered rings, and their means are over the atoms other than hydrogen. The mean bond length averages each kind of bond's median, and leaves out bonds to hydrogen. The formation energy is from the elements' crystals and molecules, whose runs had their own cutoff and k-meshes, with no correction. The electrons' responses are plain r²SCAN's. The spectrum is of independent electrons on a finer mesh, with the empty bands raised by HSE06's shift. The index is at 633 nm, from ε∞ in a finite field, with that spectrum's dispersion. A defect's absorption can pull a cell's index below √ε∞.", "check_against_measurements": {"summary": "Against measurements on deposited films, at their measured densities, this method's mean error, and its root-mean-square error in a change, were: Young's modulus 15% high and 31% (9 cases, and 4 with no value); index 31% high and 76% (10 cases, and 7 with no value); dielectric constant κ 4% low and 23% (13 cases, and 1 with no value). Over amorphous materials of all sorts, they were 1% high and 2% for 50 bond lengths, and 1% high and 13% for 53 coordination numbers. The index did no better than predicting no change. No formation energy or thermal conductivity was compared.", "properties": {"Young's modulus": {"bar": "missed, with an error in a change of 31%, against a bar of 22% and 143% for predicting no change", "least_change_taken_as_resolved": "37%"}, "dielectric constant κ": {"bar": "missed, with an error in a change of 23%, against a bar of 15% and 40% for predicting no change", "least_change_taken_as_resolved": "27%"}, "mean bond length": {"bar": "missed, with an error in a change of 2.7% among films, against a bar of 2% and 22% for predicting no change", "least_change_taken_as_resolved": "4%"}, "mean coordination number": {"bar": "missed, with an error in a change of 13% (15% among films), against a bar of 10% and 69% for predicting no change", "least_change_taken_as_resolved": "17%"}}, "failed": {"refractive index": "an error in a change of 76%, against a bar of 3.5% and 18% for predicting no change"}}, "atoms_in_the_cell": {"C": 40, "N": 8, "Si": 52}, "density_g_per_cm3": 2.439, "youngs_modulus_gpa": 198.663, "mean_coordination": 3.8, "mean_bond_length_angstrom": 1.933, "formation_energy_ev_per_atom": 0.069, "pressure_gpa": -9.6, "bulk_modulus_gpa": 87.433, "shear_modulus_gpa": 88.586, "failures": [], "structure_from_the_learned_potential": {"cubic_cell_side_angstrom": 11.181, "positions_angstrom": {"C": [[9.089, 8.49, 6.183], [6.033, 4.707, 2.318], [1.263, 0.718, 8.59], [4.115, 1.727, 6.658], [8.027, 7.051, 1.681], [8.105, 4.622, 8.82], [0.83, 9.333, 6.594], [7.248, 10.003, 2.517], [9.862, 2.086, 9.457], [3.47, 4.415, 0.924], [3.864, 3.049, 3.795], [4.446, 11.118, 9.299], [7.032, 10.001, 8.025], [10.127, 7.046, 10.064], [4.618, 8.277, 9.187], [8.55, 3.989, 3.164], [0.168, 6.272, 5.623], [7.304, 0.524, 10.729], [6.516, 3.189, 5.156], [7.372, 8.528, 10.735], [7.885, 5.727, 5.791], [7.309, 7.114, 8.203], [6.955, 1.887, 7.973], [2.746, 5.376, 9.228], [6.332, 1.672, 2.519], [1.52, 2.922, 10.983], [9.569, 0.315, 6.886], [4.421, 2.634, 9.732], [6.597, 0.173, 5.364], [5.301, 4.655, 7.488], [5.68, 5.656, 10.497], [2.505, 4.327, 6.259], [9.457, 3.419, 6.522], [6.177, 8.323, 5.339], [3.222, 7.171, 6.839], [0.209, 1.979, 2.834], [4.076, 11.175, 3.94], [3.009, 8.221, 4.417], [1.863, 8.802, 9.382], [9.9, 10.05, 9.479]], "N": [[4.837, 5.738, 4.733], [4.153, 6.896, 1.962], [2.222, 5.435, 3.526], [7.712, 3.431, 0.246], [3.246, 1.531, 1.437], [8.877, 1.563, 4.29], [4.294, 9.952, 6.654], [8.896, 1.406, 1.458]], "Si": [[3.969, 5.469, 6.381], [7.56, 0.303, 7.035], [10.258, 9.764, 6.509], [9.601, 2.252, 2.825], [10.967, 8.614, 9.732], [1.481, 2.374, 1.67], [7.156, 3.318, 1.941], [10.668, 4.997, 7.109], [3.428, 2.678, 0.13], [0.721, 2.378, 9.389], [4.377, 1.482, 2.827], [5.332, 4.126, 3.982], [3.526, 9.626, 3.303], [4.902, 5.51, 1.09], [6.201, 7.41, 9.708], [6.597, 6.601, 4.701], [2.068, 4.761, 10.915], [5.14, 9.823, 8.198], [0.731, 2.4, 4.546], [7.443, 4.915, 10.52], [3.039, 7.322, 8.704], [1.592, 7.772, 5.886], [10.369, 0.44, 8.637], [9.958, 1.779, 5.696], [7.955, 10.028, 9.781], [4.586, 4.559, 9.272], [7.419, 8.49, 6.964], [7.102, 1.615, 4.3], [4.675, 0.183, 5.677], [2.94, 2.669, 5.442], [5.716, 2.856, 6.845], [7.034, 5.469, 7.507], [4.277, 8.418, 5.841], [9.536, 6.805, 5.869], [1.22, 4.861, 4.896], [7.374, 0.418, 1.568], [1.483, 10.123, 8.095], [4.514, 8.567, 1.457], [8.604, 7.07, 11.141], [6.691, 9.86, 4.221], [3.472, 6.625, 3.544], [8.218, 4.03, 5.106], [8.627, 2.979, 8.207], [9.195, 6.211, 8.691], [3.441, 1.312, 8.479], [2.732, 4.02, 2.615], [6.978, 8.56, 1.399], [8.614, 1.928, 10.991], [3.66, 9.47, 10.324], [5.891, 1.258, 9.609], [1.613, 4.315, 7.981], [7.607, 5.714, 2.77]]}}, "structure_relaxed_by_dft": {"cubic_cell_side_angstrom": 11.181, "positions_angstrom": {"C": [[9.08, 8.497, 6.139], [6.043, 4.702, 2.308], [1.376, 0.754, 8.596], [4.11, 1.731, 6.671], [8.138, 7.089, 1.759], [8.103, 4.618, 8.791], [0.834, 9.359, 6.585], [7.233, 10.004, 2.547], [9.866, 2.088, 9.445], [3.463, 4.456, 0.934], [3.865, 3.054, 3.792], [4.445, 11.113, 9.31], [7.03, 9.992, 8.037], [10.139, 7.015, 10.048], [4.631, 8.26, 9.191], [8.551, 3.971, 3.156], [0.148, 6.258, 5.615], [7.304, 0.508, 10.73], [6.506, 3.189, 5.156], [7.396, 8.488, 10.761], [7.89, 5.724, 5.779], [7.326, 7.109, 8.202], [6.949, 1.884, 7.976], [2.717, 5.404, 9.231], [6.307, 1.666, 2.511], [1.483, 2.96, 10.993], [9.568, 0.298, 6.88], [4.4, 2.633, 9.72], [6.582, 0.169, 5.372], [5.29, 4.662, 7.479], [5.692, 5.653, 10.503], [2.483, 4.325, 6.257], [9.458, 3.419, 6.512], [6.168, 8.317, 5.359], [3.223, 7.161, 6.833], [0.192, 1.883, 2.842], [4.023, 0.024, 3.951], [3.002, 8.225, 4.425], [1.892, 8.826, 9.37], [9.902, 10.054, 9.518]], "N": [[4.821, 5.739, 4.723], [4.201, 6.929, 1.981], [2.236, 5.456, 3.517], [7.717, 3.427, 0.23], [3.225, 1.535, 1.434], [8.861, 1.557, 4.297], [4.277, 9.954, 6.667], [8.868, 1.405, 1.464]], "Si": [[3.952, 5.467, 6.375], [7.537, 0.296, 7.039], [10.261, 9.77, 6.441], [9.606, 2.225, 2.83], [10.967, 8.615, 9.733], [1.463, 2.369, 1.701], [7.158, 3.298, 1.93], [10.643, 5.022, 7.113], [3.419, 2.663, 0.133], [0.698, 2.388, 9.375], [4.372, 1.49, 2.827], [5.336, 4.12, 3.973], [3.478, 9.659, 3.3], [4.926, 5.531, 1.095], [6.221, 7.408, 9.723], [6.59, 6.604, 4.698], [2.138, 4.718, 10.872], [5.136, 9.811, 8.207], [0.732, 2.412, 4.523], [7.481, 4.931, 10.511], [3.05, 7.338, 8.69], [1.606, 7.777, 5.895], [10.303, 0.436, 8.65], [9.957, 1.771, 5.689], [7.956, 10.002, 9.794], [4.601, 4.575, 9.278], [7.423, 8.493, 6.962], [7.086, 1.605, 4.295], [4.655, 0.189, 5.688], [2.939, 2.661, 5.444], [5.706, 2.854, 6.843], [7.035, 5.461, 7.495], [4.274, 8.426, 5.838], [9.512, 6.807, 5.813], [1.22, 4.868, 4.872], [7.356, 0.409, 1.578], [1.504, 10.148, 8.08], [4.537, 8.611, 1.454], [8.61, 6.997, 11.174], [6.719, 9.846, 4.256], [3.493, 6.639, 3.553], [8.213, 4.017, 5.088], [8.61, 2.977, 8.195], [9.16, 6.229, 8.691], [3.418, 1.292, 8.472], [2.719, 4.019, 2.622], [7.063, 8.543, 1.444], [8.607, 1.919, 10.994], [3.662, 9.47, 10.337], [5.891, 1.237, 9.61], [1.598, 4.326, 7.973], [7.626, 5.707, 2.75]]}}, "run_times": ["melt and quenches on learned NEPs in LAMMPS, and an anneal on PET-MAD-S 1.6, 6 runs (100 atoms): 2,176 to 3,932 s each on 4 vCPUs (AMD EPYC, Intel Xeon).", "r²SCAN+rVV10 relaxation in VASP, 6 runs (100 atoms): 337 to 972 s each on 16 vCPUs (AMD EPYC).", "r²SCAN response to a field in VASP, 4 runs (100 atoms): 668 to 1,720 s each on 16 vCPUs (AMD EPYC, Intel Xeon).", "r²SCAN response to a field in VASP (again, by damped steps, as the Born charges had missed their sum rule) (100 atoms): 4,449 s on 16 vCPUs (AMD EPYC).", "r²SCAN+rVV10 force constants in VASP, 4 runs (100 atoms): 529 to 720 s each on 16 vCPUs (AMD EPYC).", "r²SCAN+rVV10 elastic constants in VASP, 6 runs (100 atoms): 598 to 1,206 s each on 16 vCPUs (AMD EPYC, Intel Xeon).", "HSE06 levels in VASP, 4 runs (100 atoms): 91 to 117 s each on 16 vCPUs (AMD EPYC).", "r²SCAN optical spectrum in VASP, 4 runs (100 atoms): 465 to 512 s each on 16 vCPUs (AMD EPYC)."]}